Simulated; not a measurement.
{"formula": "LiYSiO4", "space_group": "P2_1/c", "property": "large polarons", "method": {"name": "r²SCAN, by Fröhlich's model and Feynman's solution of it, from the band masses, the Born charges and the vibrations at Γ", "program": "dft", "known_error": "In our tests on six simple semiconductors and halides, the electrons' coupling lay within 20% of the value that follows from measurements in five (listed by Devreese, arXiv:cond-mat/0004497) and was half of it in CuCl (whose measured phonon we took from memory), and holes, edges of d or f bands and compounds of Pb, Bi or Po weren't tested."}, "notes": ["Masses are in electron masses, at the polar phonons' energy from each band edge, and α is the Fröhlich coupling. The model leaves out short-range forces, which can trap a carrier whatever its α.", "The remaining notes are on the crystal's structure and ground state.", "The gap in r²SCAN is typically 20 to 30% too narrow, by our tests."], "caution": "Some of these results are doubtful; see the notes after them.", "values": {"electron_frohlich_coupling": 2.38, "electron_polaron_binding_meV": 180, "electron_polaron_mass_m_e": 1.0, "hole_frohlich_coupling": 4.91, "hole_polaron_binding_meV": 388, "hole_polaron_mass_m_e": null, "mean_longitudinal_polar_phonon_meV": 73}, "structure": {"cell": {"a": 5.405, "b": 6.181, "c": 10.835, "beta": 113.59}, "sites": [["Li", "4e", 0.0799, 0.1337, 0.4305], ["Y", "4e", 0.4465, 0.6177, 0.6523], ["Si", "4e", 0.0947, 0.6512, 0.3588], ["O", "4e", 0.1843, 0.6633, 0.9747], ["O", "4e", 0.2252, 0.0713, 0.9447], ["O", "4e", 0.2312, 0.1402, 0.2236], ["O", "4e", 0.2393, 0.6613, 0.2518]], "relaxed_in": "r²SCAN", "starting_structure": "a calculated one from the Materials Project"}, "ground_state": {"method": "r²SCAN", "program": "dft", "energy_above_hull_meV_per_atom": 0, "magnetic_order": "none"}, "notes_on_the_results": {"notes": ["ε∞ is 2.99 and ε₀ is 8.53, and 1/ε∞ − 1/ε₀, as a mean over directions, is 0.216. The longitudinal polar modes that screen most lie between 44 and 126 meV.", "Electrons, at Γ: the conductivity mass is 0.62, and α uses ⟨√m⟩² = 0.62. Summed over the polar modes, α is 2.38, and with a mean phonon of 73 meV the length √(ħ/2mω) is 9.1 Å. The polaron is bound by 180 meV, and its mass is 1.0.", "Holes, at Γ: the conductivity mass is 2.4, and α uses ⟨√m⟩² = 2.7. Summed over the polar modes, α is 4.91, and with a mean phonon of 73 meV the length √(ħ/2mω) is 4.4 Å. The polaron is bound by 388 meV, and its mass is 13. With the band's anisotropy, the coupling is taken to add to the polaron's mass as α = 5.64 would in a round band. By direction and band, the masses run from about 1.3 to 5.0 or more, so one mass stands for them only roughly. The polaron's mass counts as no value, since at so strong a coupling it rises steeply with any error in α, and the carrier may trap itself."]}, "run_times": {"this_property": ["r²SCAN DFPT Γ-point phonons, permittivity and Born charges with their ground state (28 atoms, 30 k-points, further k-points of its own for the field's response): 55 s on 16 vCPUs (AMD EPYC).", "r²SCAN single point with band energies (28 atoms, 30 k-points, bands at 105 k-points): 18 s on 16 vCPUs (AMD EPYC).", "Together these used 19 vCPU-minutes."]}}